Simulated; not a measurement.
{"material": "amorphous Hf₄₁La₃₇Sc₂₂ oxide", "family": "amorphous high-κ oxides", "design": {"base": "Hf", "second": "La", "second_percent": 37, "third": "Sc", "third_percent": 22, "fourth": null, "fourth_percent": 0, "nitrogen": 0}, "nominal_atomic_percent": {"Hf": 15.16, "La": 13.68, "O": 63.03, "Sc": 8.13}, "method": "One cell of this glass, which learned potentials quenched from the melt and DFT then relaxed. One cell's values scatter about the glass's. Springs kept the hot anions from pairing. So fast a quench leaves more disorder than a real glass has, and the composition may really crystallise or unmix. VASP then calculated the cells in r²SCAN+rVV10 at one k-point, without spin. A cell counts as relaxed if no force is over 0.15 eV/Å. A learned potential proposes how the ions follow a strain or a field, and directions in which it slides are pinned. That can leave one cell's modulus a fifth too high. The moduli are Voigt's averages, an upper bound. Neighbours are counted within 1.32 times the cation's usual distance to its three nearest anions, and their means are over the cations. The mean bond length averages each kind of bond's median. The formation energy is from the elements' crystals and molecules, whose runs had their own cutoff and k-meshes, with no correction. The electrons' responses are plain r²SCAN's. The spectrum is of independent electrons on a finer mesh, with the empty bands raised by HSE06's shift. Tauc's line is fitted where α is 30,000 to 200,000 per cm, and no gap is given where it ends well below the cells' lowest transitions. The index is at 633 nm, from ε∞ in a finite field, with that spectrum's dispersion.", "check_against_measurements": {"summary": "Against measurements on dense films and bulk glasses of oxides and oxynitrides, this method's mean error, and its root-mean-square error in a change, were: density 1% low and 5% (45 cases); Young's modulus 18% low and 21% (29 cases); index 1% high and 3% (34 cases); dielectric constant κ 3% low and 37% (76 cases); Tauc gap 13% low and 23% (31 cases, and 1 with no value). Over amorphous materials of all sorts, they were 1% high and 2% for 50 bond lengths, and 1% high and 13% for 53 coordination numbers. No formation energy or thermal conductivity was compared.", "properties": {"density": {"bar": "met", "least_change_taken_as_resolved": "12%"}, "Young's modulus": {"bar": "missed, with an error in a change of 21% (23% among films), against a bar of 11% and 64% for predicting no change", "least_change_taken_as_resolved": "26%"}, "refractive index": {"bar": "missed, with an error in a change of 4.1% among films, against a bar of 3.5% and 19% for predicting no change", "least_change_taken_as_resolved": "7%"}, "dielectric constant κ": {"bar": "missed, with an error in a change of 37% (45% among films), against a bar of 15% and 90% for predicting no change", "least_change_taken_as_resolved": "57%"}, "Tauc gap": {"bar": "missed, with an error in a change of 23%, against a bar of 9% and 39% for predicting no change", "least_change_taken_as_resolved": "26%"}, "mean bond length": {"bar": "missed, with an error in a change of 2.7% among films, against a bar of 2% and 22% for predicting no change", "least_change_taken_as_resolved": "4%"}, "mean coordination number": {"bar": "missed, with an error in a change of 13% (15% among films), against a bar of 10% and 69% for predicting no change", "least_change_taken_as_resolved": "17%"}}}, "known_limit": "In the comparison with measurements, five of nine films with much La or Zr had a calculated κ of 1.6 to 1.8 times the measured one, though two of LaLuO₃ had a third too little. So a rise in κ that comes from adding either may not be real.", "atoms_in_the_cell": {"Hf": 15, "La": 14, "O": 63, "Sc": 8}, "density_g_per_cm3": 7.07, "youngs_modulus_gpa": 123.925, "mean_coordination": 6.486, "mean_bond_length_angstrom": 2.262, "formation_energy_ev_per_atom": -3.783, "bulk_modulus_gpa": 115.523, "shear_modulus_gpa": 46.898, "failures": [], "structure_from_the_learned_potential": {"cubic_cell_side_angstrom": 11.227, "positions_angstrom": {"Hf": [[7.032, 5.111, 0.534], [5.522, 0.644, 4.287], [8.768, 9.976, 3.746], [1.884, 0.467, 7.829], [0.788, 9.441, 6.059], [3.082, 6.275, 5.019], [0.799, 6.255, 10.154], [6.366, 7.507, 8.845], [5.487, 4.31, 4.01], [0.409, 3.23, 9.082], [2.497, 3.345, 6.611], [0.345, 4.724, 4.14], [7.188, 1.804, 6.561], [2.354, 2.425, 3.068], [10.611, 3.963, 1.303]], "La": [[10.655, 1.31, 5.414], [5.254, 10.876, 8.45], [8.614, 9.378, 7.225], [8.638, 6.418, 3.645], [8.218, 2.079, 2.88], [5.451, 7.941, 2.868], [4.785, 4.085, 9.292], [8.301, 1.422, 10.133], [0.626, 7.787, 2.136], [3.393, 8.763, 11.171], [8.602, 4.648, 7.685], [2.659, 10.342, 3.164], [8.312, 8.706, 0.479], [0.192, 9.606, 9.778]], "O": [[1.378, 0.148, 5.634], [2.086, 6.468, 0.475], [3.99, 3.451, 2.588], [10.016, 10.135, 5.424], [6.71, 4.069, 2.369], [7.905, 8.653, 9.454], [1.011, 9.939, 0.798], [10.23, 5.68, 5.398], [2.746, 10.803, 9.557], [4.871, 6.552, 7.611], [3.209, 8.314, 2.212], [1.395, 4.011, 2.2], [1.534, 1.18, 1.775], [10.067, 0.285, 3.072], [5.704, 8.829, 0.698], [1.024, 8.993, 4.128], [3.779, 10.934, 0.962], [9.851, 2.095, 0.922], [1.035, 1.463, 9.782], [3.422, 1.777, 7.487], [10.761, 7.527, 10.898], [6.709, 3.172, 10.958], [10.18, 3.35, 3.377], [10.626, 5.726, 2.534], [0.032, 10.795, 7.805], [7.69, 10.362, 2.042], [9.678, 2.999, 9.011], [3.885, 2.403, 10.809], [6.003, 1.362, 2.268], [11.021, 5.363, 8.488], [9.733, 10.719, 10.975], [6.291, 2.631, 4.76], [4.306, 5.893, 3.277], [6.635, 3.191, 7.892], [7.72, 0.438, 4.609], [2.383, 4.166, 8.457], [8.969, 4.756, 0.582], [6.711, 5.782, 9.853], [3.943, 4.396, 5.484], [6.34, 0.194, 10.531], [0.513, 4.293, 10.851], [10.753, 8.231, 7.276], [0.774, 2.349, 7.234], [7.789, 0.426, 7.919], [7.31, 6.787, 1.678], [1.916, 7.511, 6.28], [5.569, 0.52, 6.272], [4.385, 7.794, 5.18], [6.625, 5.754, 4.765], [1.492, 5.071, 5.917], [4.676, 8.634, 9.249], [9.581, 8.445, 2.658], [7.627, 8.449, 4.694], [2.641, 9.843, 7.191], [8.873, 2.804, 6.141], [5.095, 10.185, 3.372], [1.763, 6.14, 3.55], [4.777, 4.937, 0.464], [6.263, 9.021, 7.257], [1.912, 7.609, 9.165], [7.674, 6.817, 7.345], [3.597, 1.18, 4.047], [1.335, 2.893, 4.708]], "Sc": [[2.606, 0.916, 11.081], [6.185, 7.395, 5.991], [5.22, 2.81, 1.033], [3.128, 5.276, 1.741], [3.354, 8.013, 7.721], [0.25, 6.429, 6.854], [5.812, 10.815, 1.155], [10.87, 0.309, 1.264]]}}, "structure_relaxed_by_dft": {"cubic_cell_side_angstrom": 11.205, "positions_angstrom": {"Hf": [[7.031, 5.101, 0.534], [5.496, 0.647, 4.28], [8.752, 9.953, 3.743], [1.869, 0.479, 7.809], [0.788, 9.42, 6.046], [3.076, 6.252, 5.016], [0.785, 6.236, 10.135], [6.355, 7.498, 8.838], [5.484, 4.3, 4.009], [0.404, 3.231, 9.056], [2.492, 3.336, 6.594], [0.337, 4.715, 4.137], [7.174, 1.795, 6.542], [2.35, 2.427, 3.054], [10.591, 3.95, 1.297]], "La": [[10.619, 1.301, 5.405], [5.226, 10.866, 8.438], [8.6, 9.375, 7.218], [8.625, 6.392, 3.632], [8.199, 2.068, 2.874], [5.451, 7.94, 2.865], [4.787, 4.093, 9.255], [8.296, 1.416, 10.102], [0.617, 7.764, 2.123], [3.378, 8.741, 11.14], [8.573, 4.646, 7.652], [2.648, 10.328, 3.117], [8.31, 8.691, 0.478], [0.181, 9.58, 9.736]], "O": [[1.385, 0.156, 5.63], [2.073, 6.457, 0.468], [3.987, 3.46, 2.59], [10.006, 10.105, 5.409], [6.722, 4.068, 2.378], [7.906, 8.643, 9.433], [1.023, 9.907, 0.801], [10.204, 5.687, 5.39], [2.726, 10.775, 9.533], [4.867, 6.508, 7.637], [3.206, 8.257, 2.212], [1.387, 4.002, 2.184], [1.534, 1.176, 1.762], [10.06, 0.278, 3.073], [5.698, 8.808, 0.672], [1.031, 8.981, 4.115], [3.767, 10.909, 0.946], [9.819, 2.087, 0.924], [1.022, 1.465, 9.769], [3.422, 1.776, 7.499], [10.73, 7.517, 10.883], [6.728, 3.157, 10.962], [10.148, 3.349, 3.371], [10.605, 5.709, 2.526], [0.007, 10.799, 7.78], [7.672, 10.354, 2.042], [9.653, 2.995, 8.981], [3.884, 2.396, 10.784], [5.97, 1.358, 2.266], [10.986, 5.342, 8.475], [9.715, 10.697, 10.952], [6.275, 2.613, 4.749], [4.316, 5.89, 3.293], [6.617, 3.175, 7.882], [7.709, 0.429, 4.615], [2.379, 4.179, 8.432], [8.972, 4.77, 0.558], [6.701, 5.77, 9.837], [3.945, 4.376, 5.481], [6.31, 0.214, 10.506], [0.521, 4.276, 10.832], [10.743, 8.23, 7.298], [0.775, 2.349, 7.213], [7.806, 0.422, 7.892], [7.298, 6.778, 1.676], [1.899, 7.497, 6.258], [5.554, 0.519, 6.266], [4.369, 7.766, 5.233], [6.639, 5.716, 4.791], [1.488, 5.061, 5.911], [4.656, 8.621, 9.217], [9.564, 8.429, 2.657], [7.595, 8.437, 4.681], [2.617, 9.821, 7.182], [8.849, 2.803, 6.101], [5.066, 10.168, 3.355], [1.771, 6.105, 3.532], [4.779, 4.928, 0.473], [6.238, 8.996, 7.249], [1.899, 7.58, 9.133], [7.665, 6.813, 7.345], [3.579, 1.18, 4.043], [1.334, 2.895, 4.694]], "Sc": [[2.593, 0.925, 11.048], [6.196, 7.375, 5.982], [5.213, 2.806, 1.02], [3.119, 5.281, 1.751], [3.353, 7.993, 7.684], [0.248, 6.418, 6.854], [5.794, 10.795, 1.139], [10.849, 0.307, 1.26]]}}, "run_times": ["melt and quench on the learned potential PET-MAD-S 1.6 (with VASP's single points, to correct its pressure), 6 runs (100 to 103 atoms): 10,520 to 15,045 s each on 4 vCPUs (AMD EPYC).", "r²SCAN+rVV10 relaxation in VASP, 6 runs (100 to 103 atoms): 404 to 1,246 s each on 16 vCPUs (AMD EPYC, Intel Xeon).", "r²SCAN response to a field in VASP, 4 runs (100 to 103 atoms): 2,213 to 4,396 s each on 16 vCPUs (AMD EPYC, Intel Xeon).", "r²SCAN+rVV10 force constants in VASP, 4 runs (100 to 103 atoms): 1,183 to 1,396 s each on 16 vCPUs (AMD EPYC, Intel Xeon).", "r²SCAN+rVV10 elastic constants in VASP, 6 runs (100 to 103 atoms): 1,448 to 4,766 s each on 16 vCPUs (AMD EPYC, Intel Xeon).", "HSE06 levels in VASP, 4 runs (100 to 103 atoms): 475 to 1,021 s each on 16 vCPUs (AMD EPYC).", "r²SCAN optical spectrum in VASP, 4 runs (100 to 103 atoms): 990 to 1,747 s each on 16 vCPUs (AMD EPYC, Intel Xeon)."]}